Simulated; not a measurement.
{"material": "amorphous Si₃₆Al₃₂Ti₂₅P₇ oxide", "nominal_atomic_percent": {"Al": 11.13, "O": 65.22, "P": 2.43, "Si": 12.52, "Ti": 8.7}, "how_its_cells_were_made": "The learned potential PET-MAD-S 1.6 cooled 6 melts of about 101 atoms (starting temperature 3900 to 4300 K) at 86 to 94 K/ps, with its pressure corrected to DFT's, to 45% of their starting temperature, and then to 300 K in a few ps. VASP, in r²SCAN+rVV10 without spin, then relaxed each glass's atoms and volume at 0 K. Springs kept the hot anions from pairing. So fast a quench leaves more disorder than a real glass has, and the composition may really crystallise or unmix.", "cell": "Number 3 of 6. One cell's values scatter about the glass's.", "atoms_in_the_cell": {"Al": 11, "O": 66, "P": 3, "Si": 13, "Ti": 8}, "structure": {"method": "A learned potential's quench, last relaxed in r²SCAN+rVV10 by our DFT code.", "cubic_cell_side_angstrom": 10.786, "positions_angstrom": {"Al": [[3.23, 3.86, 5.84], [8.5, 8.71, 1.06], [0.11, 0.32, 7.23], [6.55, 0.03, 4.51], [10.31, 1.36, 10.35], [9.16, 1.29, 5.42], [5.01, 1.4, 6.68], [8.12, 9.61, 6.91], [4.54, 10.48, 9.29], [1.94, 5.3, 1.7], [4.26, 4.22, 9.4]], "O": [[10.23, 8.53, 1.55], [1.55, 4.07, 5.52], [10.79, 2.74, 0.49], [9.76, 5.82, 1.21], [7.51, 8.9, 8.39], [6.09, 0.64, 9.81], [0.92, 10.09, 2.95], [7.26, 5.49, 2.49], [4.4, 8.71, 8.88], [0.47, 1.12, 8.9], [8.43, 3.73, 7.99], [8.57, 1.23, 9.91], [3.88, 7.77, 0.42], [8.06, 6.13, 8.45], [1.57, 5.46, 10.76], [9.04, 3.22, 2.39], [3.76, 5.93, 9.35], [3.88, 1.31, 2.36], [6.55, 2.1, 6.98], [9.14, 8.46, 6.15], [6.05, 7.01, 9.79], [7.93, 0.98, 4.32], [3.23, 0.91, 9.14], [1.51, 6.87, 2.36], [10.43, 0.04, 0.66], [0.15, 4.12, 7.7], [9.66, 5.86, 6.51], [1.08, 1.83, 6.75], [5.94, 7.3, 7.18], [5.99, 9.9, 3.19], [10.7, 0.32, 5.16], [0.39, 1.84, 3.02], [3.75, 3.15, 4.18], [2.55, 3.78, 8.89], [9.81, 2.9, 5.58], [4.99, 0.99, 4.89], [1.86, 9.4, 0.62], [6.74, 4.63, 6.27], [8.39, 7.59, 10.56], [4.06, 5.26, 6.4], [9.96, 6.83, 4.16], [0.72, 4.35, 2.48], [4.76, 10.63, 7.47], [7.64, 10.14, 0.57], [5.76, 3.97, 8.63], [3.0, 8.49, 6.75], [5.61, 7.39, 2.62], [3.53, 4.73, 1.96], [3.59, 9.09, 2.62], [5.1, 5.25, 4.04], [0.82, 7.6, 5.97], [3.61, 2.44, 6.86], [1.49, 7.19, 8.32], [2.39, 0.84, 4.48], [10.21, 5.57, 9.29], [7.67, 4.38, 0.11], [9.1, 0.33, 7.01], [5.65, 3.23, 2.31], [4.29, 10.42, 0.35], [7.06, 6.87, 4.61], [8.02, 7.86, 2.52], [4.71, 8.32, 4.95], [4.37, 2.96, 10.72], [6.62, 9.83, 5.98], [6.94, 1.71, 0.98], [0.9, 9.55, 7.56]], "P": [[1.58, 8.23, 7.17], [7.01, 6.87, 3.11], [7.38, 0.68, 10.66]], "Si": [[10.65, 3.06, 2.07], [7.02, 7.37, 8.52], [0.52, 9.77, 1.42], [4.47, 7.33, 9.78], [0.88, 0.6, 3.9], [4.96, 8.7, 3.39], [3.41, 9.2, 1.02], [9.4, 5.05, 7.88], [4.53, 4.18, 3.04], [10.0, 7.21, 5.72], [0.39, 3.29, 6.28], [3.75, 1.49, 3.93], [6.86, 3.58, 7.54]], "Ti": [[10.56, 6.85, 2.49], [8.78, 5.87, 10.52], [7.48, 3.76, 1.74], [4.93, 8.88, 6.72], [1.4, 5.41, 9.08], [2.17, 2.02, 8.36], [4.96, 1.68, 0.91], [5.62, 5.88, 5.71]]}}, "density": {"method": "The volume that VASP's r²SCAN+rVV10 gave after the learned potential's quench.", "known_error": "It was 4% from the measured density (root mean square) in 45 oxide glasses and dense films.", "g_per_cm3": 2.9}, "thermal_conductivity": {"method": "Calculated by the harmonic theory of Allen and Feldman, in r²SCAN+rVV10 without spin, by our plane-wave PAW DFT code. That relaxed the cell's atoms again at its volume, to 0.003 eV/Å, and found its force constants by perturbation theory, at 500 eV and Γ. They were interpolated to 4×4×4 wavevectors, with the long-ranged forces of the Born charges. A mode's diffusivity sums its couplings to the others by the heat flux, and we gave that sum's delta function a Gaussian's standard deviation of 1.4 meV, which is four spacings of the lower half of the modes. The modes have Bose–Einstein statistics, and the structure is frozen at every temperature. Anharmonicity, the long free paths of sound waves, any electrons' heat and a film's interfaces are left out.", "known_error": "It usually reads low, and it failed its check on films. For about 55 bulk oxide glasses at room temperature, it gave a median 0.8 of the measured value, and 0.65 to 1.1 for eight in ten. About a quarter of those were measured as diffusivities, which we multiplied by our own heat capacities. For 19 oxide and nitride films the median was 0.8 too, but that range was 0.5 to 1.6, and it predicted the changes between one laboratory's films no better than assuming none. In–Zn and In–Ga–Zn oxides read 0.45 to 0.75, and no oxide of Hf or Zr could be checked. Other temperatures are nearly unchecked, and the cold values can be much lower still, as Si₃N₄'s was at 100 K.", "cautions": ["Some of these results are doubtful; see the notes after them."], "at_300_k_w_per_m_k": 1.09, "along_x_y_and_z_at_300_k_w_per_m_k": [1.09, 1.27, 0.898], "by_temperature_w_per_m_k": {"100 K": 0.571, "150 K": 0.77, "200 K": 0.91, "250 K": 1.01, "300 K": 1.09, "400 K": 1.19, "500 K": 1.25, "600 K": 1.29}, "notes_on_the_results": {"cautions": ["In this cell, some interpolated modes away from Γ are imaginary, and are left out.", "In this cell, halving or doubling the Gaussian changes the value at 300 K by 28%.", "In this cell, halving or doubling the Gaussian changes the value at 100 K by 54%."]}}, "dielectric_response": {"method": "Perturbation theory in r²SCAN+rVV10 by our DFT code, on a shifted 2×2×2 mesh, with the ions' part from the harmonic modes at Γ. One soft mode can dominate that part in a cell.", "known_error": "These weren't themselves checked against measurements. In 356 oxide cells both constants were a median 2% above those of a method in VASP, whose static constant erred by about 25% against measured oxides. That one was 1.6 to 1.8 times too high for five of nine films with much La or Zr, and only 0.4 to 0.6 of the four highest measured constants, those of Nb₂O₅, SrTa₂O₆, LaLuO₃ and a bismuth borate.", "electronic_dielectric_constant": 2.96, "static_dielectric_constant": 8.97, "mean_born_charges_e": {"Al": 2.87, "O": -1.85, "P": 4.03, "Si": 3.48, "Ti": 4.16}}, "run_times": ["r²SCAN+rVV10 relaxation, perturbation theory with a field and Allen–Feldman sums in our DFT code (101 atoms): 416 s on 16 vCPUs (AMD EPYC)."]}